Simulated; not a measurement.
{"formula": "Ag4ZrSe4", "space_group": "I-42m", "property": "second-order optical susceptibility", "method": {"name": "r²SCAN perturbation theory to third order, for the electrons at low frequency with the ions held, on the structure from r²SCAN+rVV10", "program": "The DFT code, with our own scripts for the figures over directions", "known_error": "In our tests on CdTe, ZnGeP₂, GaAs and ZnO, whose gaps in r²SCAN are under 1.5 eV, the largest entries were 1.2, 1.2, 1.35 and 3.2 times those measured with infrared light (ZnO's by Zu et al., arXiv:2304.14532), and a smaller entry was far rougher."}, "notes": ["The response has local fields but no excitons, and keeps r²SCAN's own gap, which is about 1.4 eV on its k-mesh, though a mesh can miss the band edges.", "d is half of χ⁽²⁾, in Voigt's notation with x, y and z along a, b and c. Symmetry, and Kleinman's at low frequency, gives the entries that aren't listed, and all change sign in the inverted crystal.", "A powder's d is Kurtz and Perry's root mean square over orientations, which ignores phase matching. The largest d is a size, without its sign.", "A direction in square brackets is a lattice vector's.", "The remaining notes are on the crystal's structure and ground state.", "r²SCAN+rVV10 puts Cu's and Ag's filled d levels too high, so such a compound's gap is typically 0.6 to 1.1 eV too narrow, and can close."], "values": {"powder_d_pm_per_V": 23.3, "largest_d_with_pump_and_harmonic_polarised_alike_pm_per_V": 31.9, "light_polarised_for_that_d": "along [221]", "d_pm_per_V": {"d14": 27.6}, "refractive_indices_for_light_polarised": {"across c": 2.65, "along c": 2.606}, "miller_ratio_pm_per_V": 0.111}, "structure": {"cell": {"a": 6.235, "c": 11.824}, "sites": [["Ag", "4c", 0, 0.5, 0], ["Ag", "4e", 0, 0, 0.2642], ["Zr", "2a", 0, 0, 0], ["Se", "8i", 0.2375, 0.2375, 0.1251]], "relaxed_in": "r²SCAN+rVV10", "starting_structure": "a calculated one from the Alexandria database"}, "ground_state": {"method": "r²SCAN+rVV10", "program": "dft", "energy_above_hull_meV_per_atom": 80, "magnetic_order": "none"}, "notes_on_the_results": {"notes": ["Miller's ratio is the powder's d over the cube of the mean linear susceptibility. The run bounds its own numerical error at 0.01 pm/V in an entry of d."]}, "run_times": {"this_property": ["r²SCAN DFPT Raman tensors and χ⁽²⁾ with their ground state (9 atoms, 4×4×4 k-mesh, 6×6×6 k-mesh for the density and further k-points of its own for the field's response): 3.3 min on 16 vCPUs (Intel Xeon)."]}}